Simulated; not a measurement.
{"formula": "Y6CoIr", "space_group": "Pmc2_1", "property": "a calculation that gave no result", "of": {"calculation": "a calculation of field gradients", "settings": {"element": "Ir", "spin_orbit": false}}, "method": {"name": "a calculation of field gradients, for the crystal as relaxed in r²SCAN", "program": "dft"}, "notes": ["The remaining notes are on the crystal's structure and ground state.", "r²SCAN puts the magnetic metals Cr, Fe and Co too low in energy beside many of their compounds, so one that has been made can seem unstable, most of all where that element is among its competing phases.", "r²SCAN can give a metal moments that are too large, or that the real one lacks, and can choose the wrong order."], "structure": {"cell": {"a": 9.387, "b": 6.409, "c": 7.141}, "sites": [["Y", "2a", 0, 0.1162, 0], ["Y", "2b", 0.5, 0.3843, 0.0825], ["Y", "4c", 0.1819, 0.4274, 0.3704], ["Y", "4c", 0.3144, 0.0712, 0.7177], ["Co", "2a", 0, 0.2899, 0.6573], ["Ir", "2b", 0.5, 0.2086, 0.4293]], "relaxed_in": "r²SCAN", "starting_structure": "a guess, made by putting other elements into another crystal's structure, and relaxing or resizing it with learned potentials"}, "ground_state": {"method": "r²SCAN", "program": "dft", "energy_above_hull_meV_per_atom": 18, "magnetic_order": "antiferromagnetic"}, "notes_on_the_results": {"notes": ["The electrons settled in another state when they were calculated again."]}, "run_times": {"this_calculation": ["r²SCAN single point with electric field gradients, 4 runs (16 atoms, spin-polarised, 800 eV cutoff): from 23 min (240 k-points) to 82 min (420 k-points) on 16 vCPUs (AMD EPYC), summing to 2.7 h.", "r²SCAN single point with electric field gradients, with its SCF unconverged (16 atoms, 240 k-points, spin-polarised, 800 eV cutoff): 54 min on 16 vCPUs (AMD EPYC).", "Together these used 58 vCPU-hours."]}}